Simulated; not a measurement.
{"series": "RuH(PF3)3* → Ru(PF3)3* + H*, on the clean faces of conductors", "what_changes": "the face", "about": "These values are gathered from the members' own records, and the series may have further members that aren't given here. A pair of members is compared in the methods that have both. The methods disagree on it if two put it in opposite orders, each by more than any stated margin, and it's otherwise too close to tell if one is within that margin. Signs are counted likewise. A percentage is null where the mean size is within the margin. Agreement between methods doesn't show that they're right.", "quantities": [{"quantity": "the reaction's energy, in eV", "methods_and_checks": ["Plane-wave PAW DFT. rev-vdW-DF2 made the structures and vibrations, from starts that learned potentials proposed, and r²SCAN+rVV10, optB88-vdW and RPBE are single points on those structures. optB88-vdW is close kin to rev-vdW-DF2, so their agreement shows little, and RPBE has no dispersion, so it binds large fragments too weakly. A star marks what is adsorbed. Each fragment is alone in its cell on a clean face, where a film that grows is crowded and rough. Energies are electronic, with no zero-point energy unless they say so. Against 9 binding energies of H, O and small molecules on Ru, Rh and Ir, derived from measurements, the mean absolute error was 0.33 eV (29% of the mean size) in rev-vdW-DF2, 0.49 (43%) in r²SCAN+rVV10, 0.33 (29%) in optB88-vdW and 0.29 (25%) in RPBE. In rev-vdW-DF2, all of them were too strong. RPBE's error is mostly that of NH₃ and two alkanes, which it binds too weakly or not at all. In rev-vdW-DF2, 7 differences between them of over 0.2 eV (0.61 on average) were 25% off, and 100% had the right sign. So rev-vdW-DF2 missed our pass mark (0.2 eV and 25%, with differences under 50% off and 85% right in sign). Trends between faces are barely tested. No measured case had a halogen, a precursor or a large ligand, or was on Mo or a compound. In all 26 whole reactions that were checked against tabulated enthalpies (of metal halides, carbonyls and RuO₄), all four methods put the way from the gaseous precursor to the film too far uphill, by a mean 1.6 to 1.9 eV a molecule (47% to 57% of the mean size). Their spread doesn't show this error, and how it's shared among the steps is unknown."], "members": [{"member": "CsCl-type RuSi(110)", "rev-vdW-DF2": 0.12, "r²SCAN+rVV10": 0.11, "optB88-vdW": 0.12, "RPBE": 0.11}, {"member": "Ru(0001)", "rev-vdW-DF2": -0.15, "r²SCAN+rVV10": -0.17, "optB88-vdW": -0.15, "RPBE": -0.12}, {"member": "RuAl(100)", "rev-vdW-DF2": -0.51, "r²SCAN+rVV10": -0.3, "optB88-vdW": -0.57, "RPBE": -0.57}, {"member": "RuAl(110)", "rev-vdW-DF2": -0.22, "r²SCAN+rVV10": -0.36, "optB88-vdW": -0.2, "RPBE": -0.15}], "agreement": {"margin": 0.05, "all methods but RPBE": {"on_each_member's_sign": {"agree": 4, "disagree": 0}, "on_each_pair's_order": {"agree": 4, "disagree": 1, "too_close_to_tell": 1}}, "all methods": {"on_each_member's_sign": {"agree": 4, "disagree": 0}, "on_each_pair's_order": {"agree": 4, "disagree": 1, "too_close_to_tell": 1}}, "r²SCAN+rVV10 against rev-vdW-DF2": {"on_each_member's_sign": {"agree": 4, "disagree": 0}, "on_each_pair's_order": {"agree": 5, "disagree": 1}, "mean_difference": 0.01, "mean_absolute_difference_as_percent_of_the_mean_size": 38.0, "mean_absolute_difference_in_changes_between_members_as_percent_of_their_mean_size": 54.1}, "optB88-vdW against rev-vdW-DF2": {"on_each_member's_sign": {"agree": 4, "disagree": 0}, "on_each_pair's_order": {"agree": 5, "disagree": 0, "too_close_to_tell": 1}, "mean_difference": -0.01, "mean_absolute_difference_as_percent_of_the_mean_size": 8.0, "mean_absolute_difference_in_changes_between_members_as_percent_of_their_mean_size": 12.2}, "RPBE against rev-vdW-DF2": {"on_each_member's_sign": {"agree": 4, "disagree": 0}, "on_each_pair's_order": {"agree": 5, "disagree": 0, "too_close_to_tell": 1}, "mean_difference": 0.0075, "mean_absolute_difference_as_percent_of_the_mean_size": 17.0, "mean_absolute_difference_in_changes_between_members_as_percent_of_their_mean_size": 21.9}}}, {"quantity": "the barrier, as the rise from the reactants to the highest of them, the top and the products, in eV", "methods_and_checks": ["Plane-wave PAW DFT. rev-vdW-DF2 made the structures and vibrations, from starts that learned potentials proposed, and r²SCAN+rVV10, optB88-vdW and RPBE are single points on those structures. optB88-vdW is close kin to rev-vdW-DF2, so their agreement shows little, and RPBE has no dispersion, so it binds large fragments too weakly. A star marks what is adsorbed. Each fragment is alone in its cell on a clean face, where a film that grows is crowded and rough. Energies are electronic, with no zero-point energy unless they say so. Against 15 barriers of small molecules on Ru, Rh, Ir and NiAl, derived from measurements (three are those of functionals that match molecular beams, one of them RPBE), the mean absolute error was 0.41 eV (46% of the mean size) in rev-vdW-DF2, 0.50 (55%) in r²SCAN+rVV10, 0.35 (39%) in optB88-vdW and 0.16 (18%) in RPBE. On average rev-vdW-DF2 put the 7 from the gas 0.56 eV (77%) too low, the 5 splittings on the surface 0.29 eV (31%) too low and the 3 recombinations 0.28 eV (22%) too high. In rev-vdW-DF2, 29 differences between them of over 0.2 eV (0.87 on average) were 58% off, and 86% had the right sign. So rev-vdW-DF2 missed our pass mark (0.2 eV and 25%, with differences under 50% off and 85% right in sign). RPBE met it. Trends between faces are barely tested. No measured case had a halogen, a precursor or a large ligand, or was on Mo or a silicide. In all 26 whole reactions that were checked against tabulated enthalpies (of metal halides, carbonyls and RuO₄), all four methods put the way from the gaseous precursor to the film too far uphill, by a mean 1.6 to 1.9 eV a molecule (47% to 57% of the mean size). Their spread doesn't show this error, and how it's shared among the steps is unknown."], "members": [{"member": "CsCl-type RuSi(110)", "r²SCAN+rVV10": 1.09, "optB88-vdW": 1.08, "RPBE": 1.0}, {"member": "Ru(0001)", "rev-vdW-DF2": 0.12, "r²SCAN+rVV10": 0.12, "optB88-vdW": 0.12, "RPBE": 0.19}, {"member": "RuAl(100)", "rev-vdW-DF2": 0.62, "r²SCAN+rVV10": 0.67, "optB88-vdW": 0.67, "RPBE": 0.66}, {"member": "RuAl(110)", "note": "On a rigid slab the saddle has no imaginary mode, so its lowest one is left out of the rates.", "rev-vdW-DF2": 0.01, "r²SCAN+rVV10": 0.0, "optB88-vdW": 0.02, "RPBE": 0.04}]}]}